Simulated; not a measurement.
{"step": "Rh(CH2CHCH2)(CO)2* → Rh(CH2CHCH)(CO)2* + H*", "face": "MnP-type RhSi(011)", "about": "Part of a network of reactions for the thermal atomic layer deposition of RhSi on itself. The slab was cut from the crystal at rev-vdW-DF2's lattice (a = 5.570, b = 3.107, c = 6.393 Å), and is 7.0 Å thick, with its lowest 50% of atoms held and Si outermost. In rev-vdW-DF2 it had the lowest surface energy of 38 endings of 9 low-index faces that aren't polar, each in its smallest cell, at chemical potentials midway between those of the film's equilibria with its two neighbouring solids. In rev-vdW-DF2's tests of this slab with Cl, CO and an adatom, a finer k-mesh than the energies' moved an energy of adsorption by up to 0.02 eV (1.2%), and more held layers by 0.05 eV (3.8%), where the percentages are of those energies' mean size. The film is taken to be this form of the crystal, though it may grow in another, or be amorphous.", "method": "Plane-wave PAW DFT in our DFT code. rev-vdW-DF2 made the structures and vibrations, from starts that learned potentials proposed, and r²SCAN+rVV10, optB88-vdW and RPBE are single points on those structures. optB88-vdW is close kin to rev-vdW-DF2, so their agreement shows little, and RPBE has no dispersion, so it binds large fragments too weakly. A star marks what is adsorbed. Each fragment is alone in its cell on a clean face, where a film that grows is crowded and rough. Energies are electronic, with no zero-point energy unless they say so. The slab is Rh48Si48, with its lowest 48 atoms held, in a cell of 1.58 nm² by 25 Å, with a dipole correction. Its k-mesh is 2×2 shifted for structures and 2×2 shifted for energies, which are extrapolated from a Gaussian smearing of 0.2 eV. Each energy had a search for lower electronic states. rev-vdW-DF2's also tested for a magnet, and the other methods have spin only where it found one. Wavenumbers are with the slab held still, so by the reduced mass the stretch of a bond to one of its atoms is too low, by up to about half where that atom is much the lighter. Reactants and products are each at their lowest found, and apart, from runs that aren't among those timed here. For a metal complex that any cycle doses, a whole silane, H2, O2, O3 and N2O, that is only among the forms in which it lands from the gas. Free molecules and solids were relaxed in rev-vdW-DF2 too, in cells and meshes of their own, and each method has one cutoff for them and the slab. Atoms count as bonded within 1.22 times the sum of their covalent radii plus 0.1 Å, and hollows of different stacking aren't told apart.", "search": "The learned potential PET-MAD began 18 scans and 40 guesses with the bonds half made, and refined the lowest, which it also tried at 24 other places. Another learned potential climbed from 32 copies of the lowest tops. DFT tried 3 of the lowest paths, and a lower one may exist. Moves between sites and conformers are taken to be faster than the step. One calculator jumped between all these structures, which is the likely cause of any warning on its trajectory's energy.", "known_errors": ["Against 15 barriers of small molecules on Ru, Rh, Ir and NiAl, derived from measurements (three are those of functionals that match molecular beams, one of them RPBE), the mean absolute error was 0.41 eV (46% of the mean size) in rev-vdW-DF2, 0.50 (55%) in r²SCAN+rVV10, 0.35 (39%) in optB88-vdW and 0.16 (18%) in RPBE. On average rev-vdW-DF2 put the 7 from the gas 0.56 eV (77%) too low, the 5 splittings on the surface 0.29 eV (31%) too low and the 3 recombinations 0.28 eV (22%) too high. In rev-vdW-DF2, 29 differences between them of over 0.2 eV (0.87 on average) were 58% off, and 86% had the right sign. So rev-vdW-DF2 missed our pass mark (0.2 eV and 25%, with differences under 50% off and 85% right in sign). RPBE met it. Trends between faces are barely tested. No measured case had a halogen, a precursor or a large ligand, or was on Mo or a silicide.", "In all 26 whole reactions that were checked against tabulated enthalpies (of metal halides, carbonyls and RuO₄), all four methods put the way from the gaseous precursor to the film too far uphill, by a mean 1.6 to 1.9 eV a molecule (47% to 57% of the mean size). Their spread doesn't show this error, and how it's shared among the steps is unknown.", "A random 162 steps were searched again on PET-MAD alone, about three times as hard and from another seed. In rev-vdW-DF2 its top was over 0.1 eV lower (about 14% of a typical barrier) in 24, and that much higher in 11. Only 10 of the lower ones were converged saddles that lead to the products, and those were at most 0.5 eV lower.", "As a test of the program alone, VASP made r²SCAN+rVV10 single points on the same structures for 1099 steps of smaller fragments without spin. Its barriers differed from our DFT code's by a mean 0.004 eV (0.6% of their mean size), and by at most 0.03."], "outcome": "The top is a saddle that was converged on DFT's forces, with a negative curvature along its mode. DFT relaxations from its two sides gave the structures before and after it. Those could stop at 0.05 eV/Å, so either may be a shelf and no true minimum.", "reaction_energy_eV": {"rev-vdW-DF2": -0.01, "r²SCAN+rVV10": -0.06, "optB88-vdW": -0.02, "RPBE": -0.04, "range": "0.05 eV, of values near zero (0.05 eV without RPBE)", "signs": "too near zero to tell"}, "in_rev-vdW-DF2": {"apart": {"Rh(CH2CHCH2)(CO)2*": "Rh to 4 Rh and 2 Si; C to 1 Si; C to 1 Rh (×2)", "Rh(CH2CHCH)(CO)2*": "Rh to 4 Rh and 2 Si; C to 1 Rh and 1 Si; C to 1 Si; C to 1 Rh", "H*": "H to 1 Si"}, "along_the_path": {"before": {"eV_against_the_top_on_the_structures_mesh": -1.25, "parting_C2–H3_Å": 1.1, "bonded": "Rh to 3 Rh and 2 Si; C to 1 Si; C to 1 Rh"}, "top": {"eV_against_the_top_on_the_structures_mesh": 0.0, "parting_C2–H3_Å": 1.58, "bonded": "Rh to 4 Rh and 2 Si; C to 1 Si; H to 1 Rh; C to 1 Rh"}, "after": {"eV_against_the_top_on_the_structures_mesh": -0.72, "parting_C2–H3_Å": 3.44, "bonded": "Rh to 3 Rh and 2 Si; C to 1 Si; H to 2 Rh; C to 1 Rh"}}, "at_the_top": {"bonds_to_the_slab_Å": {"Rh1–Si(s)": [2.42, 2.72], "Rh1–Rh(s)": [2.77, 3.03, 3.03, 3.14], "C2–Si(s)": [1.88], "H3–Rh(s)": [1.78], "C12–Rh(s)": [2.08]}, "own_bonds_Å": {"C2–C5": 1.39, "Rh1–C7": 2.3, "Rh1–C10": 1.86, "C10–O11": 1.16, "Rh1–C12": 2.0, "C12–O13": 1.18}, "bader_charge_e": -0.97, "bader_charges_e": {"Rh1": 0.16, "C2": -0.72, "C5": -0.0, "C7": -0.13, "C10": 0.97, "O11": -1.1, "C12": 0.82, "O13": -1.12}, "work_function_eV": {"clean": 4.84, "with_it": 4.88}, "d_band_centre_of_the_bonded_atoms_when_clean_eV": -2.07, "largest_move_of_a_slab_atom_Å": 0.2, "wavenumbers_cm-1": "952i 46 63 69 86 106 129 139 178 203 221 306 362 391 415 432 446 468 481 525 542 630 707 835 882 921 1004 1015 1079 1195 1304 1395 1444 1788 1995 2920 3008 3040 3074", "structure_Å": "Rh1 0.00 0.00 1.27; C2 -3.37 1.66 2.02; H3 -4.52 1.03 1.12; H4 -3.94 2.48 2.48; C5 -2.67 0.81 2.87; H6 -2.73 1.05 3.94; C7 -1.88 -0.35 2.54; H8 -2.29 -0.99 1.75; H9 -1.56 -0.91 3.42; C10 0.94 -0.48 2.80; O11 1.52 -0.72 3.77; C12 0.05 1.99 1.49; O13 0.33 2.78 2.31; Si(s) -0.07 -0.12 -1.45; Rh(s) -2.36 -0.38 -0.77; Rh(s) 1.99 1.03 -0.77; Rh(s) -0.64 2.05 -0.47; Rh(s) -0.31 -2.38 -0.58; Si(s) 1.73 -1.23 0.11; Si(s) -2.94 1.83 0.20; Rh(s) -5.00 0.60 -0.53"}}, "run_times": ["a search for a fragment's poses with the learned potential PET-MAD (109 atoms): 1,769 s on 16 vCPUs (AMD EPYC).", "a search for a step's saddles with the learned potential PET-MAD (109 atoms): 1,468 s on 16 vCPUs (AMD EPYC).", "rev-vdW-DF2 search for a saddle and its ends in our DFT code, with the learned potential PET-MAD choosing the steps, 2 runs (109 atoms): 862 to 18,852 s each on 16 vCPUs (AMD EPYC, Intel Xeon).", "rev-vdW-DF2 relaxation of a slab in our DFT code (96 atoms): 34 s on 16 vCPUs (AMD EPYC).", "rev-vdW-DF2 single point on a slab in our DFT code, with a search for lower electronic states, 3 runs (96 to 109 atoms): 30 to 293 s each on 16 vCPUs (AMD EPYC).", "r²SCAN+rVV10 single point on a slab in our DFT code, with a search for lower electronic states, 2 runs (96 to 109 atoms): 138 to 190 s each on 16 vCPUs (AMD EPYC).", "optB88-vdW single point on a slab in our DFT code, with a search for lower electronic states, 2 runs (96 to 109 atoms): 26 to 147 s each on 16 vCPUs (AMD EPYC, Intel Xeon).", "RPBE single point on a slab in our DFT code, with a search for lower electronic states, 2 runs (96 to 109 atoms): 19 to 106 s each on 16 vCPUs (AMD EPYC, Intel Xeon).", "searches for saddles and their ends with a learned potential, and not DFT (109 atoms): 10 s on one shared H100.", "rev-vdW-DF2 force constants of an adsorbate by finite differences in our DFT code, 3 runs (109 atoms): 477 to 902 s each on 16 vCPUs (AMD EPYC, Intel Xeon)."]}